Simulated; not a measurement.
{"formula": "RbLi6OsO6", "space_group": "R-3m", "property": "relaxed structure and formation energy", "method": {"name": "r²SCAN", "program": "dft", "known_error": "On oxides and halides in our tests, it missed measured formation enthalpies by 0.07 eV per atom and volumes by 1% on average. Its competing phases and elements may have used any of our builds. Put on one zero, their energies agreed within 0.13 meV per atom in nine of ten, but about one magnetic run in fifty ended in another state."}, "notes": ["A learned potential took the relaxation's first steps, and DFT finished it. No distortion of lower symmetry was looked for, except any that an order of spins or orbitals brings, so the crystal may be unstable against one.", "The values with spin–orbit coupling rest on a further run, with no atom moved and the spins started along c. All the others leave it out.", "The hull is built from a list of measured and predicted phases of these elements, in the same method. Most of those were relaxed by a learned potential and then loosely by DFT, which in a few left the potential's cell as it was.", "In our tests the cohesive energies of 22 transition metals missed by 0.4 eV per atom on average, and a compound carries its elements' errors in proportion.", "The formation energy is relative to bcc Rb, bcc Li, hcp Os and O₂ molecules.", "Our list of phases has no other structure of this formula, so none was compared.", "Its gap is called direct or indirect in the zone of the magnetic cell, which is twice as large as the crystal's primitive cell and folds its bands.", "With spin–orbit coupling a gap in r²SCAN is usually too narrow, so it needn't be nearer the real one than the gap without.", "The magnetic orders were compared without spin–orbit coupling, which is strong on Os, and can change which is lowest.", "r²SCAN can choose the wrong magnetic order, or give one to a crystal that really has none."], "caution": "Some of these results are doubtful; see the notes after them.", "structure": {"cell": {"a": 8.208, "c": 7.168}, "sites": [["Rb", "3a", 0, 0, 0], ["Li", "18g", 0.3401, 0, 0.5], ["Os", "3b", 0, 0, 0.5], ["O", "18h", 0.1175, 0.8825, 0.6534]], "relaxed_in": "r²SCAN", "before_relaxation": {"source": "a calculated one, made by putting other elements into a structure from the Materials Project or the Crystallography Open Database and relaxing it with the learned potential PET-OMat", "space_group": "R-3m", "cell": {"a": 8.32, "c": 7.255}, "sites": [["Rb", "3a", 0, 0, 0], ["Li", "18g", 0.339, 0, 0.5], ["Os", "3b", 0, 0, 0.5], ["O", "18h", 0.1177, 0.8823, 0.6532]]}}, "values": {"formation_energy_eV_per_atom": -1.853, "energy_above_hull_meV_per_atom": 0, "cohesive_energy_eV_per_atom": 4.38, "band_gap_eV": 1.91, "gap_is_direct": true, "least_direct_gap_eV": 1.91, "density_g_per_cm3": 4.92, "volume_Å3_per_atom": 9.96, "magnetic_order": "antiferromagnetic", "kind_of_order_is_decided_in_this_method": true, "net_moment_μB_per_formula_unit": 0.0, "formation_energy_with_spin_orbit_eV_per_atom": -1.855, "band_gap_with_spin_orbit_eV": 1.58, "dimensions_of_bonding": 3, "is_polar": false, "nearest_neighbours_Å": {"Li–O": 1.93, "Os–O": 2.0, "Rb–Li": 2.96}, "neighbours": {"Rb": "12 Li at 2.96 Å and 12 O (6 at 2.99 and 6 at 3.07 Å)", "Li": "4 O (2 at 1.93 and 2 at 1.97 Å), 5 Li (2 at 2.39, 1 at 2.62 and 2 at 2.79 Å), 1 Os at 2.79 Å and 2 Rb at 2.96 Å", "Os": "6 O at 2.00 Å [OsO₆ octahedron]", "O": "4 Li (2 at 1.93 and 2 at 1.97 Å), 1 Os at 2.00 Å and 2 Rb at 2.99 and 3.07 Å"}, "shortest_distances_of_other_pairs_Å": {"Rb–Os": 3.58}, "lowest_mixture_of_other_formulas": [{"formula": "Li2O", "space_group": "Fm-3m", "share_of_atoms": 0.429, "formation_energy_eV_per_atom": -1.982, "structure_is_from": "the Materials Project"}, {"formula": "Li3OsO4", "space_group": "P-1", "share_of_atoms": 0.381, "formation_energy_eV_per_atom": -1.806, "structure_is_from": "our own calculations"}, {"formula": "Rb3OsO4", "space_group": "I4/mmm", "share_of_atoms": 0.191, "formation_energy_eV_per_atom": -1.497, "structure_is_from": "Alexandria"}], "energy_above_that_mixture_meV_per_atom": -31}, "notes_on_the_results": {"notes": ["Through its 4 O, Li shares edges with 3 Li and 1 Os, and corners with 6 Li (Li–O–Li 93 to 136°) and 2 Os. Through its 6 O, Os shares edges with 6 Li, and corners with 12 Li. That count leaves out Rb.", "The relaxed crystal is itself among the listed phases, one from our own calculations.", "Without a U, the gap in r²SCAN of a compound with moments on an open d shell can be several times too narrow."]}, "run_times": {"relaxation_and_ground_state": ["The learned potential PET-MAD, first guess at the structure, which DFT may not use (14 atoms): 11 s on 4 vCPUs (AMD EPYC).", "r²SCAN single point, 8 runs: from 7 s (14 atoms, 80 k-points, light settings) to 35 s (14 atoms, 350 k-points, spin-polarised) on 4 vCPUs (Intel Xeon), summing to 2.1 min.", "r²SCAN single point, 4 runs (spin-polarised): from 12 s (56 atoms, 25 k-points, light settings) to 16 s (28 atoms, 175 k-points) on 16 vCPUs (Intel Xeon), summing to 58 s.", "r²SCAN relaxation (14 atoms, 80 k-points, spin-polarised, 6 steps): 12 s on 16 vCPUs (Intel Xeon).", "r²SCAN single point with band energies, 2 runs (28 atoms, 175 k-points, spin-polarised): 22 s (bands at 22 k-points) and 32 s (bands at 44 k-points) on 16 vCPUs (Intel Xeon).", "r²SCAN single point with band energies (28 atoms, 3×3×3 k-mesh, bands at 8 k-points, spin-polarised): 29 s on 4 vCPUs (Intel Xeon).", "r²SCAN+SOC single point with band energies, 2 runs (28 atoms, 3×3×3 k-mesh): 16 s (bands at 8 k-points) and 20 s (with a search for the band edges over many further k-points) on 16 vCPUs (Intel Xeon).", "Together these used 54 vCPU-minutes."]}}